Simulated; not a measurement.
{"formula": "TiNiSn", "space_group": "F-43m", "property": "relaxed structure and ground state", "method": {"name": "r²SCAN", "program": "ABINIT 10.8.3", "in_general": "The crystal is relaxed with density functional theory in ABINIT, a plane-wave PAW code, using r²SCAN, a meta-GGA functional, with spin. DFT starts from a learned potential's guess (PET-MAD or PET-OMat) where that lies near the starting structure, and from the starting structure too where the guess goes far. A few collinear magnetic orders are tried wherever a moment survives, and the relaxation keeps the starting symmetry unless such an order lowers it. All this is at 0 K, for perfectly ordered crystals, without zero-point energy, spin–orbit coupling, a Hubbard U or long-range dispersion forces. ABINIT's PAW files are the JTH set, which was made with PBE."}, "structure": {"cell": {"a": 5.915}, "sites": [["Ti", "4a", 0, 0, 0], ["Ni", "4c", 0.25, 0.25, 0.25], ["Sn", "4b", 0.5, 0.5, 0.5]], "relaxed_in": "r²SCAN", "starting_structure": "a calculated one from the Materials Project", "before_relaxation": {"space_group": "F-43m", "cell": {"a": 5.907}, "sites": [["Ti", "4a", 0, 0, 0], ["Ni", "4c", 0.25, 0.25, 0.25], ["Sn", "4b", 0.5, 0.5, 0.5]]}}, "values": {"volume_Å3_per_atom": 17.25, "density_g_per_cm3": 7.23, "formation_energy_eV_per_atom": -0.584, "band_gap_eV": 0.53, "least_direct_gap_eV": 1.35, "magnetic_order": "none"}, "notes_on_the_results": {"notes": ["Relaxed TiNiSn: space group F-43m, 3 atoms in the primitive cell, 17.25 Å³ per atom, 7.23 g/cm³", "Neighbours: Ti has 4 Ni at 2.56 Å and 6 Sn at 2.96 Å. Ni has 4 Sn at 2.56 Å and 4 Ti at 2.56 Å. Sn has 4 Ni at 2.56 Å and 6 Ti at 2.96 Å.", "Formation energy: −0.584 eV per atom, from ω-Ti (space group P6/mmm, lower in r²SCAN than its usual form), ferromagnetic fcc Ni (space group Fm-3m) and grey Sn (space group Fd-3m).", "Magnetism: no moments survive from a start with parallel spins.", "Band gap (r²SCAN): 0.53 eV, indirect, from Γ to X. The least direct gap is 1.35 eV, at a point near k = (0.26, 0.17, 0). Here k is in the reciprocal axes of the conventional cell."]}, "run_times": {"this_calculation": ["ABINIT, r²SCAN single point, 3 runs (3 atoms): from 46 s (7×7×7 k-mesh) to 64 s (5×5×5 k-mesh, spin-polarised, light settings) on 16 vCPUs, summing to 2.7 min.", "The learned potential PET-OMat, finite-difference Hessian to precondition DFT's relaxation (3 atoms): 7 s on 4 vCPUs (Intel Xeon).", "ABINIT, r²SCAN relaxation (3 atoms, 6×6×6 k-mesh, 2 steps): 53 s on 16 vCPUs (Intel Xeon).", "ABINIT, r²SCAN single point with band energies (3 atoms, 7×7×7 k-mesh, bands at 146 k-points): 70 s on 16 vCPUs (AMD EPYC).", "Together these used 77 vCPU-minutes."]}}